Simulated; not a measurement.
{"formula": "Ag2WO4", "space_group": "Fd-3m", "property": "spin–orbit splittings at the band edges", "method": {"name": "r²SCAN with spin–orbit coupling", "program": "dft", "known_error": "In our tests on 11 semiconductors with no atom heavier than tellurium, r²SCAN's split-off energies were typically 5% under the measured ones (in Carrier and Wei, arXiv:cond-mat/0403409), while its gaps are usually too narrow, and its spin splittings have had only one test against measurement (Sakano et al., arXiv:1205.3005)."}, "notes": ["The bands, and so the gap, were made self-consistent with spin–orbit coupling, with no atom moved.", "The crystal has an inversion, which with time reversal keeps every level twofold, so no band's spins are split.", "The remaining notes are on the crystal's structure and ground state.", "r²SCAN puts Cu's and Ag's filled d levels too high, so such a compound's gap is typically 0.8 to 1.5 eV too narrow, and can close."], "caution": "The crystal's structure or ground state is in some doubt; see the notes after the results.", "values": {"r²SCAN_gap_without_the_coupling_eV": 2.11, "r²SCAN_gap_with_the_coupling_eV": 2.03, "valence_top_at": "Γ", "conduction_bottom_at": "Γ", "valence_split_off_energy_eV": 0.081, "valence_spin_splitting_meV": 0, "valence_spin_splitting_coefficient_α_eV_Å": 0, "conduction_spin_splitting_meV": 0, "conduction_spin_splitting_coefficient_α_eV_Å": 0}, "measured": ["Measured: band gap 3.21 eV (powder, diffuse reflectance)."], "structure": {"origin_choice": 2, "cell": {"a": 9.345}, "sites": [["Ag", "16c", 0, 0, 0], ["W", "8b", 0.375, 0.375, 0.375], ["O", "32e", 0.2646, 0.2646, 0.2646]], "relaxed_in": "r²SCAN", "starting_structure": "a calculated one from the Open Quantum Materials Database"}, "ground_state": {"method": "r²SCAN", "program": "dft", "energy_above_hull_meV_per_atom": 16, "magnetic_order": "none"}, "notes_on_the_results": {"notes": ["Without the coupling, the valence edge at Γ is a threefold level. With it, the edge there is twofold, counting spins, and a fourfold level lies 81 meV lower, which is the split-off energy. The coupling has the reverse of its sign in p orbitals, so papers often give this energy a minus sign.", "Without the coupling, the conduction edge isn't a threefold level that lies clear of the other bands, so it gets no split-off energy.", "The remaining notes are on the crystal's structure and ground state.", "The crystal lies 16 meV per atom above another structure of this formula, one from the Materials Project in space group Pnnm."]}, "run_times": {"this_property": ["r²SCAN+SOC single point with band energies (14 atoms, 4×4×4 k-mesh, with a search for the band edges over many further k-points): 17 s on 16 vCPUs (Intel Xeon)."]}}